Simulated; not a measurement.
{"series": "Exchange of hydroxide, oxide or water for C₄H₆O₅, to give M(IV) with 1 × L-malate, at a net charge of −2", "what_changes": "the element M", "about": "These values are gathered from the members' own records, and the series may have further members that aren't given here. A pair of members is compared in the methods that have both. The methods disagree on it if two put it in opposite orders, each by more than any stated margin, and it's otherwise too close to tell if one is within that margin. Signs are counted likewise. A percentage is null where the mean size is within the margin. Agreement between methods doesn't show that they're right.", "quantities": [{"quantity": "log₁₀ K of exchange, with 12 outer waters", "methods_and_checks": ["Single points in def2-TZVPD and SMD water, with any CCSD(T) in a local approximation (DLPNO) and near its basis limit, on B3LYP-D4's structures and vibrations of the lowest forms that a learned potential proposed, at 25 °C. Any CCSD(T) has ωB97M-V's outer waters. All methods share their arrangements, which scatter by about 6 kJ/mol a solute, so small differences between members may be chance. We found too few measured constants of this sort to check it. As a rough guide, this is the check of our binding constants. Against 553 binding constants that were measured, or follow from measured constants, ωB97M-V's values with 12 outer waters were 2.5 powers of ten off on average (50% of their mean size), with a mean error of +1.8.", {"for": ["Ti"], "about": "The local approximation can err more for a metal's oxo ions than for other species. On seven such reactions it was within 0.04 eV of canonical CCSD(T) for four, and off by 1.0, 2.2 and 2.3 powers of ten for the rest, the last being for HMnO₄'s pKa with no outer waters, which it puts at −2.0 against the canonical −4.3 (about 50% off)."}], "members": [{"member": "Si", "note": "[SiO₂(OH)₂]²⁻ + C₄H₆O₅ ⇌ [Si(C₄H₃O₅)(OH)₃]²⁻ + H₂O.", "ωB97M-V": 12.3, "PBE0-D3(BJ)": 10.1, "r²SCAN-D4": 8.4}, {"member": "Ti", "note": "[TiO(OH)₄]²⁻ + C₄H₆O₅ ⇌ [Ti(C₄H₃O₅)(OH)₃]²⁻ + 2 H₂O.", "ωB97M-V": 15.6, "PBE0-D3(BJ)": 16.1, "r²SCAN-D4": 14.4}, {"member": "Ge", "note": "[Ge(OH)₆]²⁻ + C₄H₆O₅ ⇌ [Ge(C₄H₃O₅)(OH)₃]²⁻ + 3 H₂O.", "ωB97M-V": 15.5, "PBE0-D3(BJ)": 18.4, "r²SCAN-D4": 13.8, "CCSD(T)": 19.1}, {"member": "Hf", "note": "[Hf(OH)₆]²⁻ + C₄H₆O₅ ⇌ [Hf(C₄H₃O₅)(OH)₃]²⁻ + 3 H₂O. Its record lists a doubt.", "ωB97M-V": 13.8, "PBE0-D3(BJ)": 15.4, "r²SCAN-D4": 12.2, "CCSD(T)": 14.8}]}, {"quantity": "log₁₀ K of exchange, with no outer waters", "methods_and_checks": ["Single points in def2-TZVPD and SMD water, with any CCSD(T) in a local approximation (DLPNO) and near its basis limit, on B3LYP-D4's structures and vibrations of the lowest forms that a learned potential proposed, at 25 °C. Each species' form was chosen by ωB97M-V, allowing for outer waters, and so needn't be its lowest without them, or in another method. We found too few measured constants of this sort to check it. As a rough guide, this is the check of our binding constants. Against 553 binding constants that were measured, or follow from measured constants, ωB97M-V's values with no outer waters were 9.3 powers of ten off on average (185% of their mean size), with a mean error of +9.3.", {"for": ["Ti"], "about": "The local approximation can err more for a metal's oxo ions than for other species. On seven such reactions it was within 0.04 eV of canonical CCSD(T) for four, and off by 1.0, 2.2 and 2.3 powers of ten for the rest, the last being for HMnO₄'s pKa with no outer waters, which it puts at −2.0 against the canonical −4.3 (about 50% off)."}], "members": [{"member": "Si", "note": "[SiO₂(OH)₂]²⁻ + C₄H₆O₅ ⇌ [Si(C₄H₃O₅)(OH)₃]²⁻ + H₂O.", "ωB97M-V": 24.4, "PBE0-D3(BJ)": 25.5, "r²SCAN-D4": 25.5, "LC-ωPBE-D3(BJ)": 25.2, "CCSD(T)": 24.1}, {"member": "Ti", "note": "[TiO(OH)₄]²⁻ + C₄H₆O₅ ⇌ [Ti(C₄H₃O₅)(OH)₃]²⁻ + 2 H₂O.", "ωB97M-V": 24.9, "PBE0-D3(BJ)": 25.9, "r²SCAN-D4": 26.4, "LC-ωPBE-D3(BJ)": 25.6}, {"member": "Ge", "note": "[Ge(OH)₆]²⁻ + C₄H₆O₅ ⇌ [Ge(C₄H₃O₅)(OH)₃]²⁻ + 3 H₂O.", "ωB97M-V": 25.1, "PBE0-D3(BJ)": 27.0, "r²SCAN-D4": 24.7, "LC-ωPBE-D3(BJ)": 27.4, "CCSD(T)": 28.7}, {"member": "Hf", "note": "[Hf(OH)₆]²⁻ + C₄H₆O₅ ⇌ [Hf(C₄H₃O₅)(OH)₃]²⁻ + 3 H₂O. Its record lists a doubt.", "ωB97M-V": 24.3, "PBE0-D3(BJ)": 25.9, "r²SCAN-D4": 24.5, "LC-ωPBE-D3(BJ)": 25.8, "CCSD(T)": 25.3}]}, {"quantity": "the product's shortest bond from the centre to that ligand, in Å", "methods_and_checks": ["B3LYP-D4 in C-PCM water, with no outer waters. Each species' form was chosen by ωB97M-V, allowing for outer waters, and so needn't be its lowest without them, or in another method."], "members": [{"member": "Si", "note": "In [Si(C₄H₃O₅)(OH)₃]²⁻.", "B3LYP-D4": 1.636}, {"member": "Ti", "note": "In [Ti(C₄H₃O₅)(OH)₃]²⁻.", "B3LYP-D4": 1.914}, {"member": "Ge", "note": "In [Ge(C₄H₃O₅)(OH)₃]²⁻.", "B3LYP-D4": 1.825}, {"member": "Hf", "note": "In [Hf(C₄H₃O₅)(OH)₃]²⁻.", "B3LYP-D4": 2.081}]}]}